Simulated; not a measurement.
{"property": "hyperfine couplings of a paramagnetic defect, as ESR and ENDOR would see them", "host": "cubic BN", "formula": "BN", "defect": "a vacancy of B next to a vacancy of N", "symbol": "v_B–v_N", "charge": 2, "spin_S": "1", "method": "Every coupling is calculated by DFT, and not measured, in the plane-wave PAW program VASP 6.6.1 (a patched build), with the tensors as in Szász, Hornos, Marsman and Gali (Phys. Rev. B 88, 075202). Each is under its method's name: the screened hybrid HSE06; DD-PBE0, an unscreened hybrid with a share of 1/ε∞ = 0.224 of exact exchange (with ε∞ from r²SCAN in our DFT code); the meta-GGA r²SCAN; or the GGA PBEsol. With less exact exchange a trapped carrier tends to spread further. The cell has 216 sites, on r²SCAN's lattice from our DFT code, with the Γ point alone, a cutoff of 400 eV and the PAW files B and N. The starting structure and the spin came from an earlier search over sites, shapes and spins, in r²SCAN and HSE06 in our DFT code. HSE06 relaxed it at that spin, aiming at forces under 0.05 eV/Å. Each method was then made self-consistent at that one structure and spin, from HSE06's orbitals. The contact term includes VASP's perturbative term for the core's polarisation at B and N, which VASP finds with a GGA's potential in every method. The calculation is scalar-relativistic, with no spin–orbit coupling, and so has no g shift and no orbital term. It has no vibrations either. Nuclear spins, moments and abundances are from EasySpin's table, after Stone (IAEA INDC(NDS)-0658 and 0650).", "lab_check": "For nuclei other than transition-metal guests' own, the method passed its check against 73 measured couplings of 45 centres: HSE06's median error in a coupling's size was 7%, with 65 within 30%. DD-PBE0's was 7%, r²SCAN's 10% and PBEsol's 19%. HSE06's median error in 16 measured quadrupole couplings' sizes was 8%, and 58 of 71 centres had the point group of their source's model. Signs weren't checked, and many of the measured values were read from abstracts or from others' tables. Another 8 measured centres have no finished calculation.", "known_error": "In tests in HSE06 on a few centres, the largest coupling of the atom with the most spin changed by up to 7% in a cell twice as large (5 centres, in SiC, AlN, Si₃N₄ and HfO₂), by up to 3% with a higher cutoff and finer grids (9 centres), and by under 1% when relaxed further (10). In the first two of those tests, weaker couplings changed by up to 11% and 6%. All of those were at the Γ point. For five more centres in smaller cells of InGaZnO₄, In₂O₃ and ZnO, three of them at a mean-value point, the higher cutoff and finer grids changed none by over 4%. In narrower gaps the spin reaches further, and the errors are larger: for Se⁺ in Si, in PBEsol, 512 sites on a mesh changed the nearest Si's coupling by about 20%, and a weaker one by over a factor of two. Each PAW file was tested on a few small radicals or free ions, against all-electron X2C in PySCF in the same functional, with the coupling's operator by our own code. Each isotope below has VASP's error in a for the worst test with s-like spin, and for the worst with pure p or d spin, whose a comes from polarisation alone, where there was such a test. Those errors are percentages of the all-electron HSE06 value, and a positive one lies on the side away from zero. With p or d spin, much of r²SCAN's and PBEsol's difference from HSE06 in a is this error in the core's treatment, so b and the atoms' spins compare the functionals more fairly. The field gradients weren't tested in that way. Quadrupole couplings of B, Zn, Ga, Ge and In may be somewhat off. Searching 61 defects again, with three times the random moves, found a lower state at 7 of their 183 stable charges (4%).", "definitions": "Couplings are for H = S·A·I, with the state's whole spin S, and include the sign of the isotope's magnetic moment. The isotropic part a is the contact term. The axial part b is half of the dipolar principal value of largest size, so an axial tensor has a + 2b along its axis and a − b across it. At g = 2, 28.0 MHz splits a line by 1 mT. Vzz is the electric field gradient's principal value of largest size, and η is |Vxx − Vyy|/|Vzz|. In the methods other than HSE06, b and Vzz are from the principal values whose axes lie nearest to HSE06's. An atom's spin is the net spin, in electrons, of all the space that is nearer to it than to any other atom, so a vacancy's is shared among its neighbours. The parts by angular momentum are those within its PAW sphere, which misses much of a diffuse orbital and can take in some of a neighbour's. Places are in Å from the defect's middle. They and the axes are in the Cartesian frame of the primitive cell below. A small v is a vacancy.", "notes": ["Another state, with Sz = 0, was relaxed too, and in HSE06 lies 0.28 eV above this one. That one has opposed spins, and so is a mixture of spin states, whose own energies usually lie further apart."], "structure_in_HSE06": {"in_words": "A 4-fold site of B is empty. A 4-fold site of N is empty. The two empty sites are 1.56 Å apart.", "atoms_as_element_x_y_z_spin": ["N 0.51 1.42 1.42 0.54", "N -1.42 1.42 -0.51 0.54", "N -1.42 -0.51 1.42 0.54", "B 1.55 0.66 -1.55 0.00", "B 1.55 -1.55 0.66 0.00", "B -0.66 -1.55 -1.55 0.00"]}, "spin_on_all_atoms_by_element": {"HSE06": {"B": -0.04, "N": 2.04}, "DD-PBE0": {"B": -0.03, "N": 2.03}, "r²SCAN": {"B": -0.05, "N": 2.05}, "PBEsol": {"B": 0.04, "N": 1.96}}, "isotopes": {"¹⁴N": {"I": "1", "γ/2π_MHz/T": 3.078, "Q_barn": 0.02044, "natural_abundance_percent": 99.632, "tests_on_radicals": {"with s-like spin": {"all_electron_a_in_HSE06_MHz": 127, "VASP's_error_percent": {"HSE06": 2, "r²SCAN": 13, "PBEsol": 5}}, "with pure p spin": {"all_electron_a_in_HSE06_MHz": 26.2, "VASP's_error_percent": {"HSE06": 6, "r²SCAN": 67, "PBEsol": 22}}, "VASP's_error_in_b_in_HSE06_percent": 3}}, "¹¹B": {"I": "3/2", "γ/2π_MHz/T": 13.663, "Q_barn": 0.04059, "natural_abundance_percent": 80.1, "tests_on_radicals": {"with s-like spin": {"all_electron_a_in_HSE06_MHz": 375, "VASP's_error_percent": {"HSE06": 1, "r²SCAN": 2, "PBEsol": 4}}, "with pure p spin": {"all_electron_a_in_HSE06_MHz": -22.0, "VASP's_error_percent": {"HSE06": 99, "r²SCAN": -81, "PBEsol": 5}}, "VASP's_error_in_b_in_HSE06_percent": 2}}}, "about_the_shells": "No symmetry was imposed on the runs. The approximate point group has those of the crystal's operations that keep the nearby atoms within 0.07 Å (0.2 Å in a flexible network, if its bonds match), and the main spins and their couplings within 15%, in HSE06 or on a mesh if one was run. Spins and tensors are averaged over it, since the supercell and its k-point often have less symmetry than the defect. Where they split like nuclei by more than that, the group found is too low. A shell is the nuclei of one element that lie about as far from the defect's middle and whose principal values match within about 5% of the largest, by symmetry or by chance. Its values are their mean, and its place, neighbours and axis are those of one of them. Only the defect's own atoms, those with the most spin and the most strongly coupled are given, and none that lies nearly as close to the defect's image in the next cell. The values are for one frozen structure, whose spin can be gathered on fewer atoms than ESR finds. A real centre that hops or tunnels between like distortions shows their average, and one on another of the host's sites may differ.", "approximate_point_group": "C3v", "shells": [{"nucleus": "¹⁴N", "count": 3, "role": "the one with the most spin in HSE06", "place_Å": "-1.42 -0.51 1.42", "neighbours": "3 B at 1.52 to 1.53 Å", "spin_on_each_atom": {"HSE06": 0.545, "DD-PBE0": 0.541, "r²SCAN": 0.526, "PBEsol": 0.479}, "spin_in_its_sphere_in_HSE06": {"s": 0.026, "p": 0.391}, "isotropic_a_MHz": {"HSE06": 26.9, "DD-PBE0": 26.1, "r²SCAN": 31.6, "PBEsol": 19.7}, "core's_part_of_a_in_HSE06_MHz": -14.4, "axial_b_MHz": {"HSE06": 14.6, "DD-PBE0": 14.5, "r²SCAN": 14.2, "PBEsol": 12.4}, "principal_values_in_HSE06_MHz": [56.0, 12.5, 12.2], "axis_of_b_in_HSE06": "0.56 0.61 -0.56", "quadrupole_coupling_eQVzz/h_MHz": {"HSE06": 1.89, "DD-PBE0": 1.86, "r²SCAN": 1.69, "PBEsol": 1.33}, "η_in_HSE06": 0.12}, {"nucleus": "¹¹B", "count": 3, "place_Å": "-2.25 0.46 2.25", "from_the_nearest_atom_with_the_most_spin_Å": 1.53, "neighbours": "4 N at 1.53 to 1.58 Å", "spin_on_each_atom": {"HSE06": -0.007, "DD-PBE0": -0.007, "r²SCAN": -0.009, "PBEsol": -0.002}, "spin_in_its_sphere_in_HSE06": {"s": -0.004, "p": -0.011}, "isotropic_a_MHz": {"HSE06": -8.22, "DD-PBE0": -8.02, "r²SCAN": -9.51, "PBEsol": -5.91}, "core's_part_of_a_in_HSE06_MHz": 0.9, "axial_b_MHz": {"HSE06": 1.12, "DD-PBE0": 1.11, "r²SCAN": 1.06, "PBEsol": 0.99}, "principal_values_in_HSE06_MHz": [-9.72, -8.97, -5.99], "axis_of_b_in_HSE06": "0.62 -0.48 -0.62", "quadrupole_coupling_eQVzz/h_MHz": {"HSE06": 0.29, "DD-PBE0": 0.29, "r²SCAN": 0.32, "PBEsol": 0.33}, "η_in_HSE06": 0.99}, {"nucleus": "¹¹B", "count": 6, "place_Å": "1.33 2.26 0.45", "from_the_nearest_atom_with_the_most_spin_Å": 1.52, "neighbours": "4 N at 1.52 to 1.58 Å", "spin_on_each_atom": {"HSE06": -0.002, "DD-PBE0": -0.001, "r²SCAN": -0.003, "PBEsol": 0.004}, "spin_in_its_sphere_in_HSE06": {"s": -0.003, "p": -0.007}, "isotropic_a_MHz": {"HSE06": -7.44, "DD-PBE0": -7.23, "r²SCAN": -8.71, "PBEsol": -5.22}, "core's_part_of_a_in_HSE06_MHz": 0.56, "axial_b_MHz": {"HSE06": 1.49, "DD-PBE0": 1.49, "r²SCAN": 1.43, "PBEsol": 1.35}, "principal_values_in_HSE06_MHz": [-9.32, -8.54, -4.45], "axis_of_b_in_HSE06": "0.59 0.55 -0.59", "quadrupole_coupling_eQVzz/h_MHz": {"HSE06": -0.54, "DD-PBE0": -0.54, "r²SCAN": -0.58, "PBEsol": -0.58}, "η_in_HSE06": 0.97}, {"nucleus": "¹⁴N", "count": 6, "place_Å": "-3.16 1.35 -2.26", "from_the_nearest_atom_with_the_most_spin_Å": 2.47, "neighbours": "4 B at 1.56 to 1.58 Å", "spin_on_each_atom": {"HSE06": 0.034, "DD-PBE0": 0.035, "r²SCAN": 0.038, "PBEsol": 0.038}, "spin_in_its_sphere_in_HSE06": {"s": 0.002, "p": 0.027}, "isotropic_a_MHz": {"HSE06": 2.89, "DD-PBE0": 2.86, "r²SCAN": 3.31, "PBEsol": 2.43}, "core's_part_of_a_in_HSE06_MHz": -1.02, "axial_b_MHz": {"HSE06": 1.13, "DD-PBE0": 1.14, "r²SCAN": 1.24, "PBEsol": 1.22}, "principal_values_in_HSE06_MHz": [5.16, 1.77, 1.75], "axis_of_b_in_HSE06": "0.67 -0.30 0.68", "quadrupole_coupling_eQVzz/h_MHz": {"HSE06": 0.28, "DD-PBE0": 0.28, "r²SCAN": 0.29, "PBEsol": 0.3}, "η_in_HSE06": 0.12}, {"nucleus": "¹⁴N", "count": 3, "place_Å": "-3.17 -0.45 3.17", "from_the_nearest_atom_with_the_most_spin_Å": 2.47, "neighbours": "4 B at 1.56 to 1.58 Å", "spin_on_each_atom": {"HSE06": 0.032, "DD-PBE0": 0.032, "r²SCAN": 0.035, "PBEsol": 0.037}, "spin_in_its_sphere_in_HSE06": {"s": 0.002, "p": 0.024}, "isotropic_a_MHz": {"HSE06": 2.78, "DD-PBE0": 2.75, "r²SCAN": 3.17, "PBEsol": 2.46}, "core's_part_of_a_in_HSE06_MHz": -0.93, "axial_b_MHz": {"HSE06": 1.05, "DD-PBE0": 1.06, "r²SCAN": 1.15, "PBEsol": 1.16}, "principal_values_in_HSE06_MHz": [4.88, 1.74, 1.72], "axis_of_b_in_HSE06": "0.66 0.36 -0.66", "quadrupole_coupling_eQVzz/h_MHz": {"HSE06": 0.15, "DD-PBE0": 0.16, "r²SCAN": 0.17, "PBEsol": 0.2}, "η_in_HSE06": 0.24}, {"nucleus": "¹¹B", "count": 3, "place_Å": "-2.26 2.26 -3.16", "from_the_nearest_atom_with_the_most_spin_Å": 2.9, "neighbours": "4 N at 1.56 to 1.57 Å", "spin_on_each_atom": {"HSE06": -0.002, "DD-PBE0": -0.002, "r²SCAN": -0.002, "PBEsol": -0.001}, "spin_in_its_sphere_in_HSE06": {"p": -0.001}, "isotropic_a_MHz": {"HSE06": -1.01, "DD-PBE0": -1.0, "r²SCAN": -1.35, "PBEsol": -0.93}, "core's_part_of_a_in_HSE06_MHz": 0.11, "axial_b_MHz": {"HSE06": 0.38, "DD-PBE0": 0.38, "r²SCAN": 0.37, "PBEsol": 0.34}, "principal_values_in_HSE06_MHz": [-1.49, -1.3, -0.24], "axis_of_b_in_HSE06": "0.23 -0.23 0.94", "quadrupole_coupling_eQVzz/h_MHz": {"HSE06": 0.09, "DD-PBE0": 0.09, "r²SCAN": 0.08, "PBEsol": 0.08}}, {"nucleus": "¹¹B", "count": 6, "place_Å": "-0.45 4.06 -3.16", "from_the_nearest_atom_with_the_most_spin_Å": 3.86, "neighbours": "4 N at 1.56 to 1.57 Å", "spin_on_each_atom": {"HSE06": 0.004, "DD-PBE0": 0.004, "r²SCAN": 0.004, "PBEsol": 0.004}, "spin_in_its_sphere_in_HSE06": {"p": 0.003}, "isotropic_a_MHz": {"HSE06": 0.6, "DD-PBE0": 0.62, "r²SCAN": 0.63, "PBEsol": 0.62}, "core's_part_of_a_in_HSE06_MHz": -0.2, "axial_b_MHz": {"HSE06": 0.41, "DD-PBE0": 0.41, "r²SCAN": 0.44, "PBEsol": 0.44}, "principal_values_in_HSE06_MHz": [1.41, 0.23, 0.16], "axis_of_b_in_HSE06": "-0.43 -0.62 0.66", "quadrupole_coupling_eQVzz/h_MHz": {"HSE06": 0.08, "DD-PBE0": 0.08, "r²SCAN": 0.08, "PBEsol": 0.08}}, {"nucleus": "¹¹B", "count": 6, "place_Å": "-2.26 4.06 -1.35", "from_the_nearest_atom_with_the_most_spin_Å": 2.9, "neighbours": "4 N at 1.56 to 1.57 Å", "spin_on_each_atom": {"HSE06": -0.002, "DD-PBE0": -0.002, "r²SCAN": -0.002, "PBEsol": -0.001}, "spin_in_its_sphere_in_HSE06": {"p": -0.001}, "isotropic_a_MHz": {"HSE06": -0.96, "DD-PBE0": -0.95, "r²SCAN": -1.31, "PBEsol": -0.92}, "core's_part_of_a_in_HSE06_MHz": 0.11, "axial_b_MHz": {"HSE06": 0.36, "DD-PBE0": 0.36, "r²SCAN": 0.35, "PBEsol": 0.33}, "principal_values_in_HSE06_MHz": [-1.39, -1.25, -0.23], "axis_of_b_in_HSE06": "-0.29 0.91 -0.29", "quadrupole_coupling_eQVzz/h_MHz": {"HSE06": -0.09, "DD-PBE0": -0.09, "r²SCAN": -0.09, "PBEsol": -0.08}}], "zero_field_splitting": {"about": "It's for H = D(Sz² − S(S+1)/3) + E(Sx² − Sy²), and has only the electrons' magnetic dipole interaction, in one spin-polarised determinant. That leaves out spin–orbit coupling, which matters beside heavier atoms, or where two spins share one atom or a diatomic. It isn't corrected for spin contamination, which can change it by tens of per cent. A D or an E under about 150 MHz can be wholly the supercell's, and where E is near D/3, D's sign means little. Unless symmetry makes it zero, a small E beside a large D is rough, and is given only as a bound. It missed its check against 8 measured centres in diamond, SiC and h-BN: HSE06's median error in D's size was 42%, with 6 too large, and PBEsol's was 23%.", "D_MHz": {"HSE06": 4052, "DD-PBE0": 3989, "r²SCAN": 4101, "PBEsol": 3346}, "size_of_E_MHz": {"HSE06": 0, "DD-PBE0": 0, "r²SCAN": 0, "PBEsol": 0}, "axis_in_HSE06": "0.58 -0.58 -0.58"}, "agreement_between_methods": {"about": "Each is against HSE06. The overlap is 1 − Σ|s − s′|/Σ(|s| + |s′|) over all atoms, and is 1 where their spins are the same. The counts and the mean are over the shells above that have a principal value of 5 MHz or more in HSE06, and the mean is of the changes' sizes, in the principal value whose axis lies nearest to that of HSE06's largest. DD-PBE0 has nearly HSE06's share of exact exchange in this host, so their agreement is little test.", "DD-PBE0": {"overlap_of_the_atoms'_spins": 0.99, "shells_with_the_same_sign_of_a": "4 of 4", "same_strongest_shell": true, "mean_change_in_the_largest_principal_value_percent": 2}, "r²SCAN": {"overlap_of_the_atoms'_spins": 0.97, "shells_with_the_same_sign_of_a": "4 of 4", "same_strongest_shell": true, "mean_change_in_the_largest_principal_value_percent": 11}, "PBEsol": {"overlap_of_the_atoms'_spins": 0.91, "shells_with_the_same_sign_of_a": "4 of 4", "same_strongest_shell": true, "mean_change_in_the_largest_principal_value_percent": 19}}, "host_crystal": {"space_group": "F-43m", "primitive_cell_Å": ["1.8049 -1.8049 0.0000", "-1.8049 0.0000 -1.8049", "1.8049 1.8049 0.0000"], "supercell_matrix": [[-3, 0, 3], [-3, 0, -3], [-3, -6, -3]], "nearest_image_Å": 10.8}, "run_times": ["a rough start in PBEsol or PBEsol+U, an HSE06 relaxation, and the couplings in HSE06 and then in the three other methods, in VASP (214 atoms): 2,045 s on 16 vCPUs (AMD EPYC).", "a rough start in PBEsol or PBEsol+U and an HSE06 relaxation of the other state, in VASP (214 atoms): 1,291 s on 16 vCPUs (AMD EPYC)."]}